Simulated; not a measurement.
{"formula": "CaIn5Bi2", "space_group": "Pbam", "property": "optical response and colour of a metal", "method": {"name": "r²SCAN+rVV10", "program": "dft", "known_error": "In our tests on 21 metals, its reflectance near 633 nm missed the measured one by 4 percentage points in the median, but by 19 to 28 in copper, TiN and AuAl₂, and in an earlier test by 38 in VN."}, "notes": ["The spectrum is that of independent particles, without local fields or spin–orbit coupling. The free electrons' damping isn't calculated, but taken as 0.1 eV. The transitions between bands are smeared by 0.1 eV, and their lifetimes, which would smooth peaks and dips, are left out.", "A reflectance is a flat surface's at normal incidence, and the colour is that of its mirror reflection in daylight. They and ε are means over polarisations. The film is free-standing and has that mean ε, and the sunlight is AM1.5G. The sphere is far smaller than the wavelength, and a value for a range is a mean over photon energy.", "The lowest plasmon is taken as the first energy at which ε₁ rises through zero with an ε₂ under 2, or under 5 if that zero is sharp. The strongest peak of energy loss can lie far higher. Over 8 eV ε₁ often grazes zero, so the plasmon can be many eV wide, and another zero could have counted. Its energy hasn't been tested against measurement."], "values": {"unscreened_plasma_energy_of_free_electrons_eV": 4.2, "least_unscreened_plasma_energy_over_polarisations_eV": 3.35, "polarisation_of_plasmon_and_onset": "along c", "lowest_plasmon_eV": 11.44, "interband_onset_eV": null, "reflectance_percent": {"450 nm": 74, "550 nm": 74, "633 nm": 76, "650 nm": 76}, "permittivity_at_633_nm": {"ε1": -24, "ε2": 28}, "interband_ε2": {"0.5 eV": 157, "0.75 eV": 118, "1 eV": 78, "1.25 eV": 54, "1.5 eV": 44, "2 eV": 27, "3 eV": 12, "5 eV": 3.0}, "plasmonic_quality_−ε1/ε2_at_633_nm": 0.84, "colour_CIELAB": {"L*": 89, "a*": 0, "b*": 1, "C*": 1}, "sunlight_absorbed_by_an_opaque_piece_percent": 23, "daylight_through_a_10_nm_film_percent": 14, "width_of_hyperbolic_range_eV": 0.0, "absorption_of_a_small_sphere_in_water_um2_per_um3": {"400 to 700 nm": 9.0, "700 to 1350 nm": 2.3}, "mean_interband_ε2_from_800_to_2500_nm": 84}, "structure": {"cell": {"a": 7.046, "b": 14.227, "c": 4.421}, "sites": [["Ca", "2a", 0, 0, 0], ["In", "2c", 0, 0.5, 0], ["In", "4g", -0.0343, 0.2396, 0], ["In", "4h", 0.2173, 0.3732, 0.5], ["Bi", "4h", 0.2488, 0.6317, 0.5]], "relaxed_in": "r²SCAN+rVV10", "starting_structure": "a calculated one from the Alexandria database"}, "ground_state": {"method": "r²SCAN+rVV10", "program": "dft", "energy_above_hull_meV_per_atom": 64, "magnetic_order": "none"}, "notes_on_the_results": {"notes": ["The free electrons' plasma energy is 4.20 eV (4.1 along a, 3.4 along b and 5.0 along c). The plasmon is given for light polarised along c, where the crystal conducts best. With the transitions between bands, the lowest plasmon lies at 11.44 eV, where that polarisation's ε₁ rises through zero and ε₂, with the free electrons' part, is 0.29.", "For light polarised along c, the ε₂ of the transitions between bands is already over 1 at 0.3 eV, the lowest energy that is looked at, so no onset is given. A clear window, in which it stays under 1 just above the plasmon, is looked for only where the plasmon lies under 5 eV.", "At 633 nm, depending on the polarisation, it reflects 76% along a, 79% along b and 72% along c, a contrast of 7 points.", "The absorption of a small sphere of it in water has no strong, clear peak between 0.5 and 5 eV, but rises to 97 μm² per μm³ by 5 eV. The sphere's plasmon needs ε₁ near −3.5 and a small ε₂."]}, "run_times": {"this_property": ["r²SCAN+rVV10 single point with independent-particle optics (16 atoms, 140 k-points, 70-point k-mesh for the optics, 238 bands, k·p interpolation between the k-points): 71 s on 16 vCPUs (AMD EPYC)."]}}